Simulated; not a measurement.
{"formula": "Bi3InSe6", "space_group": "R3m", "property": "dielectric response", "method": {"name": "r²SCAN perturbation theory for the field, and r²SCAN+rVV10 finite displacements for the vibrations, at 0 K", "program": "dft", "known_error": "In our tests of r²SCAN on salts of Pb or Bi, without spin–orbit coupling, the static permittivity was typically 17% from the measured one and up to 68% (12 crystals), and the electronic permittivity was typically 26% too low where it was over 10 (6 crystals)."}, "notes": ["r²SCAN can greatly overstate the polar distortion of a salt of Pb or Bi, and the frequencies and the static permittivity may then be well off.", "The indices and the reflectance, at normal incidence, hold well below the gap and above the vibrations, and the polarisability is by Clausius and Mossotti's relation. A single permittivity is a mean over directions, and the single index and the reflectance follow from the mean electronic permittivity. The principal indices are listed lowest first, and the birefringence is their spread.", "Tensors have x along a and y in the plane of a and b, and a Born tensor is that of the atom at its site's listed position, with a row for each direction of the field. An element's sites are numbered in the structure's order.", "The listed frequencies are harmonic, at Γ and transverse, with each degenerate set given once. Stability away from Γ wasn't calculated.", "The static permittivity is for a cell that keeps its shape, so it leaves out any part from a piezoelectric strain.", "The remaining notes are on the crystal's structure and ground state.", "The ground state's two gaps alone don't show whether spin–orbit coupling has inverted the bands.", "Without spin–orbit coupling, the gap in r²SCAN+rVV10 of a compound of Pb, Bi or Po can be far wider than the real one, as it is in PbTe and Bi₂Te₃.", "With spin–orbit coupling a gap in r²SCAN+rVV10 is usually too narrow, unless the bands are inverted, so it needn't be nearer the real one than the gap without."], "caution": "Some of these results are doubtful; see the notes after them.", "values": {"static_permittivity": 50.2, "electronic_permittivity": 14.0, "ionic_permittivity": 36.2, "refractive_index": 3.74, "principal_refractive_indices": [3.257, 3.961, 3.961], "birefringence": 0.704, "reflectance_below_the_gap": 0.334, "electronic_polarisability_Å3_per_formula_unit": 54.5, "static_permittivity_tensor": [[68.5, 0, 0], [0, 68.5, 0], [0, 0, 13.6]], "electronic_permittivity_tensor": [[15.7, 0, 0], [0, 15.7, 0], [0, 0, 10.6]], "born_charges_e": [{"site": "Bi1", "mean": 4.61, "tensor": [[5.91, 0, 0], [0, 5.91, 0], [0, 0, 2.03]]}, {"site": "Bi2", "mean": 5.05, "tensor": [[6.37, 0, 0], [0, 6.37, 0], [0, 0, 2.41]]}, {"site": "Bi3", "mean": 4.96, "tensor": [[6.25, 0, 0], [0, 6.25, 0], [0, 0, 2.37]]}, {"site": "In", "mean": 4.19, "tensor": [[4.75, 0, 0], [0, 4.75, 0], [0, 0, 3.07]]}, {"site": "Se1", "mean": -2.86, "tensor": [[-3.91, 0, 0], [0, -3.91, 0], [0, 0, -0.75]]}, {"site": "Se2", "mean": -3.89, "tensor": [[-4.42, 0, 0], [0, -4.42, 0], [0, 0, -2.84]]}, {"site": "Se3", "mean": -3.04, "tensor": [[-4.04, 0, 0], [0, -4.04, 0], [0, 0, -1.04]]}, {"site": "Se4", "mean": -2.67, "tensor": [[-3.65, 0, 0], [0, -3.65, 0], [0, 0, -0.7]]}, {"site": "Se5", "mean": -4.09, "tensor": [[-4.6, 0, 0], [0, -4.6, 0], [0, 0, -3.05]]}, {"site": "Se6", "mean": -2.27, "tensor": [[-2.65, 0, 0], [0, -2.65, 0], [0, 0, -1.5]]}], "infrared_active_frequencies_cm-1": [16, 27, 35, 40, 69, 70, 78, 87, 135, 137, 140, 151, 161, 162, 176, 186, 188, 191], "permittivity_that_each_adds": [0.33, 0.0, 2.13, 0.03, 18.6, 0.0, 0.01, 12.5, 0.05, 0.77, 0.06, 0.69, 0.78, 0.0, 0.28, 0.0, 0.0, 0.02], "other_optical_frequencies_cm-1": [], "highest_polar_longitudinal_frequency_cm-1": 193}, "structure": {"cell": {"a": 4.095, "c": 58.088}, "sites": [["Bi", "3a", 0, 0, 0], ["Bi", "3a", 0, 0, 0.1029], ["Bi", "3a", 0, 0, 0.5035], ["In", "3a", 0, 0, 0.6023], ["Se", "3a", 0, 0, 0.1973], ["Se", "3a", 0, 0, 0.2994], ["Se", "3a", 0, 0, 0.409], ["Se", "3a", 0, 0, 0.6937], ["Se", "3a", 0, 0, 0.803], ["Se", "3a", 0, 0, 0.9137]], "relaxed_in": "r²SCAN+rVV10", "starting_structure": "a calculated one from the Materials Project"}, "ground_state": {"method": "r²SCAN+rVV10", "program": "dft", "energy_above_hull_meV_per_atom": 4, "magnetic_order": "none"}, "notes_on_the_results": {"notes": ["Of the 36.2 that the ions add to the mean permittivity, 18.6 comes from the vibration at 69 cm⁻¹ (kinetic energy 70% Se and 30% Bi) and 12.5 from that at 87 cm⁻¹ (71% Se and 28% Bi). The lowest vibration that adds 0.1 or more is at 16 cm⁻¹ (57% Bi, 33% Se and 10% In), and adds 0.33. The polar vibrations' mean frequency, weighted by what each adds and taken over inverse squares, is 65 cm⁻¹.", "The lowest optical vibration's kinetic energy is 57% Bi, 33% Se and 10% In, and the highest one's 55% Se and 36% In.", "The lowest frequency is too near zero to tell whether the crystal would distort, since for such a vibration a real one under 20 cm⁻¹ can't be told from an imaginary one.", "Spin–orbit coupling more than halves the gap in r²SCAN+rVV10, so these values, which leave it out, may be far off.", "With so narrow a gap the electronic permittivity can be far off."]}, "run_times": {"this_property": ["r²SCAN+rVV10 finite-difference Γ-point phonons with their ground state (10 atoms, 169 k-points): 14 min on 16 vCPUs (Intel Xeon).", "r²SCAN DFPT permittivity and Born charges with their ground state (10 atoms, 169 k-points, 1,176-point k-mesh for the field's response in a reduced basis): 7.2 min on 32 vCPUs (AMD EPYC).", "Together these used 7.5 vCPU-hours."]}}